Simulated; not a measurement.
{"formula": "Mg2Zn3SeS4", "space_group": "I-4m2", "property": "point defect", "of": {"defect": "Mg on Zn's site", "site": ["Zn", "4e", 0, 0, 0.4066]}, "method": {"name": "HSE06 supercell at one k-point, with the atoms held where r²SCAN left them after a search in PBEsol, and corrected for its size", "program": "VASP 6.6.1, with our DFT code for the band gap and the permittivities, and pydefect 0.10.1 for the correction"}, "notes": ["VASP then ran HSE06 on one of the defect's structures and on the perfect cell, with the atoms held. Those are the states that were stable in r²SCAN or might become so, and the hybrid hasn't tested any other charge. The valence-band top is the perfect cell's highest level, moved by r²SCAN's step from its k-point to the true top, and the gap of 3.5 eV is HSE06's by our DFT code.", "An electron that might trap itself beside it wasn't sought. Only the nearest neighbours are listed, so longer bonds may be left out.", "The remaining notes are on the crystal's structure and ground state.", "The gap in r²SCAN is typically 20 to 30% too narrow, by our tests."], "caution": "Some of these results are doubtful; see the notes after them.", "structure": {"cell": {"a": 3.917, "c": 27.898}, "sites": [["Mg", "4e", 0, 0, 0.1925], ["Zn", "2a", 0, 0, 0], ["Zn", "4e", 0, 0, 0.4066], ["Se", "2c", 0, 0.5, 0.25], ["S", "4f", 0, 0.5, 0.0467], ["S", "4f", 0, 0.5, 0.6403]], "relaxed_in": "r²SCAN", "starting_structure": "a calculated one, made by putting other elements into a structure from the Materials Project or the Crystallography Open Database and relaxing it with the learned potential PET-OMat"}, "values": {"host_band_gap_eV": 3.53, "stable_charges": [0], "transition_levels": []}, "ground_state": {"method": "r²SCAN", "program": "our DFT code", "energy_above_hull_meV_per_atom": 41, "magnetic_order": "none"}, "notes_on_the_results": {"notes": ["Charges from +2 to −2 were calculated, in a supercell of 90 atoms whose images lie 11.7 Å apart. There, at one mean-value k-point, away from Γ, VASP relaxed 17 defect structures with PBEsol, and then, with r²SCAN, the best at each charge that the defect held. A relaxation stops, often at its first step in the second functional, once it is predicted to gain under 4 meV more in the first or 8 meV in the second, and that gain is counted. One that runs out of steps may have up to 50 meV left. The size correction (after Kumagai and Oba) uses a static permittivity of 7.5 to 7.9 by axis. Of two sites it is on the one that is lowest at a charge of 0, by 0.03 eV in PBEsol. Its other charges were started only there, and on another site its levels may differ.", "The defect is neutral at every Fermi level, with no level found in the gap. No positive state was found to be stable in the gap. No negative state was found to be stable in the gap.", "Counting from the valence-band top, the study from r²SCAN's energies, in the same gap, has no level in the gap.", "At a charge of 0, it has 4 S at 2.45 Å, where Zn had 4 S at 2.35 Å.", "HSE06 often makes so wide a gap too narrow, by a few tenths of an eV or, in the widest, by over 2 eV, so levels may lie further from one edge or both than is given, and one just inside the true gap may be missed."], "on_the_method": {"known_error": "This sort of defect wasn't checked systematically, but donors' levels deeper than 0.1 eV were 0.3 eV from measured ones on average, and anion vacancies' 0.5 eV."}}, "run_times": {"this_property": ["Our DFT code, r²SCAN single point (10 atoms, 49 k-points): 7 s on 4 vCPUs (AMD EPYC).", "Our DFT code, HSE06 single point with band energies (10 atoms, 49 k-points, bands at 2 k-points): 62 s on 16 vCPUs (AMD EPYC).", "Our DFT code, r²SCAN single point with band energies (10 atoms, 144 k-points, bands at 4 k-points): 10 s on 4 vCPUs (AMD EPYC).", "Our DFT code, r²SCAN DFPT Γ-point phonons, permittivity and Born charges with their ground state (10 atoms, 81 k-points, further k-points of its own for the field's response): 51 s on 4 vCPUs (AMD EPYC 9R45).", "pydefect, finite-size charge corrections, 15 runs: 2 to 6 s each on 4 vCPUs (AMD EPYC), summing to 39 s.", "Its runs, timed or not, include those on the perfect crystal, and the semilocal search for the defect's structures."]}}